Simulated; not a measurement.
{"formula": "Hf5TiRh4", "space_group": "P4/mmm", "property": "magnetic ground state among collinear orders", "method": {"name": "r²SCAN", "program": "dft", "known_error": "On metals with no moment on V to Ni or in an f shell in our tests, it told rightly whether a magnet has a net moment or is an antiferromagnet in 4 of 7, gave moments to 7 of 18 that have no magnetic order, and made weak magnets' moments several times too large. Its competing phases and elements may have used any of our builds. Put on one zero, their energies agreed within 0.13 meV per atom in nine of ten, but about one magnetic run in fifty ended in another state."}, "notes": ["The moments are spins alone, and a site's is that within a sphere whose radius is about 0.4 of its atom's shortest bond.", "The values with spin–orbit coupling rest on a further run, with no atom moved and the spins started along c. All the others leave it out."], "caution": "Some of these results are doubtful; see the notes after them.", "values": {"magnetic_order": "antiferromagnetic", "kind_of_order_is_decided_in_this_method": true, "net_moment_μB_per_formula_unit": 0.0, "site_moments_μB": {"Ti": [1.3, -1.3]}, "with_spin_orbit": {"sizes_of_spin_moments_μB": {"Ti": 1.29}}, "without_it_on_the_same_k_points": {"sizes_of_spin_moments_μB": {"Ti": 1.3}}, "list_of_orders": [{"order": "the ground state's order (spins opposed in all of the Ti–Ti pairs at 3.29 Å and all at 16.26 Å)", "energy_meV_per_magnetic_atom": -48}, {"order": "spins opposed in all of the Ti–Ti pairs at 3.29 Å and none at 16.26 Å", "energy_meV_per_magnetic_atom": -47}, {"order": "spins opposed in all of the Ti–Ti pairs at 3.29 Å and half at 16.26 Å", "energy_meV_per_magnetic_atom": -45}, {"order": "no moments", "energy_meV_per_magnetic_atom": 0}]}, "structure": {"cell": {"a": 3.318, "c": 16.071}, "sites": [["Hf", "1a", 0, 0, 0], ["Hf", "2g", 0, 0, 0.1953], ["Hf", "2g", 0, 0, 0.3913], ["Ti", "1d", 0.5, 0.5, 0.5], ["Rh", "2h", 0.5, 0.5, 0.0969], ["Rh", "2h", 0.5, 0.5, 0.2897]], "relaxed_in": "r²SCAN", "starting_structure": "a calculated one from the Alexandria database"}, "ground_state": {"method": "r²SCAN", "program": "dft", "energy_above_hull_meV_per_atom": 41}, "notes_on_the_results": {"notes": ["By their coarse meshes of k-points, the list's energies can be several meV off.", "Spins are opposed in all of the Ti–Ti pairs at 3.32 Å and in none at 4.69 Å. The spins form alternating (111) layers, 2.3 Å apart. Only some starts reach its moments, and DFT often gives such a metal moments that the real one lacks, so this one's may not be real.", "This is the lowest state found from ten collinear starts. The list's distances and energies, per Ti, are from rougher runs with fewer k-points, on the structure relaxed from parallel spins. With the two compared states relaxed and with the full k-points, this state lies 83 meV per Ti below the state without moments."]}}